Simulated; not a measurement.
{"formula": "RbZnBe3F9", "space_group": "P-6c2", "property": "point defect", "of": {"defect": "Al on Zn's site"}, "method": {"name": "HSE06 supercell at one k-point, with the atoms held where r²SCAN left them after a search in PBEsol, and corrected for its size", "program": "VASP 6.6.1, with our DFT code for the band gap and the permittivities, and pydefect 0.10.1 for the correction"}, "notes": ["Charges from +1 to −1 were calculated, in a supercell of 84 atoms whose images lie 9.7 Å apart. There, at one mean-value k-point, away from Γ, VASP relaxed eleven defect structures with PBEsol, and then, with r²SCAN, the best at each charge that the defect held. A relaxation stops, often at its first step in the second functional, once it is predicted to gain under 4 meV more in the first or 8 meV in the second, and that gain is counted. One that runs out of steps may have up to 50 meV left. The size correction (after Kumagai and Oba) uses a static permittivity of 4.3 to 5.1 by axis.", "Only the nearest neighbours are listed, so longer bonds may be left out.", "The remaining notes are on the crystal's structure and ground state.", "The gap of a halide in r²SCAN is typically 25 to 35% too narrow, by our tests."], "caution": "Some of these results are doubtful; see the notes after them.", "values": {"host_band_gap_eV": 8.8, "stable_charges": null, "transition_levels": [{"charges": "+1/-1", "above_valence_band_eV": null, "below_conduction_band_eV": null}]}, "structure": {"cell": {"a": 6.675, "c": 9.674}, "sites": [["Rb", "2a", 0, 0, 0], ["Zn", "2c", "1/3", "2/3", 0], ["Be", "6k", 0.4561, 0.0559, 0.25], ["F", "6k", 0.4249, 0.2766, 0.25], ["F", "12l", 0.0817, 0.4213, 0.1192]], "relaxed_in": "r²SCAN", "starting_structure": "a calculated one from the Materials Project"}, "ground_state": {"method": "r²SCAN", "program": "our DFT code", "energy_above_hull_meV_per_atom": 0, "magnetic_order": "none"}, "notes_on_the_results": {"notes": ["VASP then ran HSE06 on four of the defect's structures and on the perfect cell, with the atoms held. Those are the states that were stable in r²SCAN or might become so, and the hybrid hasn't tested any other charge. The valence-band top is the perfect cell's highest level, moved by r²SCAN's step from its k-point to the true top, and the gap of 8.8 eV is HSE06's by our DFT code.", "The study in r²SCAN has these doubts. At a charge of −1, but for the move of the conduction-band bottom to HSE06's, electrons are bound hardly more deeply than in the perfect crystal, if at all, and may lie on the host. So that charge isn't counted. Whether a charge more negative than +1 is stable isn't known, since that turns on an energy that this method can't give. The hybrid ran only on its structures, so a level beside a charge of −1 isn't settled here either.", "As the Fermi level rises through the gap, the defect's charge seems to go from +1 to −1. (+1/−1) isn't settled, and came out 7.87 eV above the valence-band top and 0.93 eV below the conduction-band bottom. It takes more than one electron at once (negative U), and there the charge 0 lies 0.25 eV higher.", "Counting from the valence-band top, the study from r²SCAN's energies, in the same gap, has (+1/−1) at 7.91 eV. Not all of that study's levels are settled.", "At a charge of +1, it has 6 F at 1.82 Å, where Zn had 6 F at 2.02 Å. At a charge of −1, it has 6 F at 1.80 Å, where Zn had 6 F at 2.02 Å, and 12 F atoms have moved 0.8 to 0.9 Å off their sites.", "HSE06 often makes so wide a gap too narrow, by a few tenths of an eV or, in the widest, by over 2 eV, so levels may lie further from one edge or both than is given, and one just inside the true gap may be missed."], "on_the_method": {"known_error": "Twenty donors' levels were 0.13 eV from measured ones on average, but the eight deeper than 0.1 eV were 0.3 off and the worst 1.2."}}, "run_times": {"this_property": ["Our DFT code, r²SCAN single point (28 atoms, 48 k-points): 18 s on 4 vCPUs (Intel Xeon).", "Our DFT code, HSE06 single point with band energies (28 atoms, 18 k-points, bands at 1 k-point): 59 s on 16 vCPUs (Intel Xeon).", "Our DFT code, r²SCAN single point with band energies (28 atoms, 75 k-points, bands at 4 k-points): 26 s on 4 vCPUs (Intel Xeon).", "Our DFT code, r²SCAN DFPT Γ-point phonons, permittivity and Born charges with their ground state (28 atoms, 48 k-points, further k-points of its own for the field's response): 1.8 min on 16 vCPUs (Intel Xeon).", "pydefect, finite-size charge corrections, 15 runs: 2 to 5 s each on 4 vCPUs, summing to 42 s.", "Its runs, timed or not, include those on the perfect crystal, and the semilocal search for the defect's structures."]}}